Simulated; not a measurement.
{"formula": "SmCoO3", "space_group": "Pnma", "property": "surface energy and band edges", "of": {"face": "(1 2 1)", "termination": "4 O, with O at 0.67 Å beneath it as cut"}, "method": {"name": "r²SCAN+U (U = 2.3 eV on Co) on a slab, with HSE06 for the band edges that are marked so", "program": "our DFT code", "known_error": "In our tests on ten faces, ionisation energies were on average 0.4 eV off in HSE06 and 0.8 in r²SCAN, and up to 1.1 and 1.7 too low (MgO), and seven faces' affinities 0.3 and 0.4 eV off on average, and up to 0.9 and 1.2; the surface energy is untested. No slab in those tests had a U."}, "notes": ["The slab has no spin, so any moment that Co would take up at the face is left out.", "The band edges are the crystal's own, and leave out the face's states in the gap.", "The cut breaks 15.0 Sm–O (2.33 to 2.62 Å) and 10.0 Co–O (1.92 to 1.93 Å) bonds per nm², for the two new faces together.", "With a U, the d or f electrons at a face may have several states, and no other was sought.", "The band edges leave out the 4f levels of Sm, which may really lie in the gap and set the ionisation energy or the affinity.", "The slab is bare and stoichiometric. A learned potential (PET-OMat) chose its cut and starting positions, from which r²SCAN+U relaxed it, with its middle held. A reconstruction may have been missed.", "The remaining notes are on the crystal's structure and ground state.", "Sm is calculated as trivalent, with its 4f electrons held in the core, so their moment and levels are left out. Its PAW file is pslibrary's, regenerated with an added f projector that was set by agreement with VASP.", "Sm's empty 4f level may really lie below the conduction band, and narrow the gap.", "In a compound of low-spin Fe, Co or Ni without moments, the gap in r²SCAN+U can be too wide as well as too narrow."], "caution": "Some of these results are doubtful; see the notes after them.", "structure": {"cell": {"a": 5.359, "b": 7.49, "c": 5.271}, "sites": [["Sm", "4c", 0.0505, 0.25, 0.4888], ["Co", "4a", 0, 0, 0], ["O", "4c", 0.4858, 0.25, 0.5797], ["O", "8d", 0.2094, 0.5421, 0.7082]], "relaxed_in": "r²SCAN+U (U = 2.3 eV on Co)", "starting_structure": "a measured one from the Crystallography Open Database", "slab": {"atoms": 120, "thickness_A": 15.9, "surface_cell": {"a": 7.52, "b": 10.61, "gamma": 90.7}}}, "values": {"surface_energy_J_per_m2": 1.7, "ionisation_energy_eV": 6.78, "electron_affinity_eV": 4.99, "ionisation_energy_hse06_eV": 7.56, "electron_affinity_hse06_eV": 4.53, "gap_at_face_eV": 1.21, "filled_surface_states_above_valence_top_eV": 0.58, "tensile_surface_stress_averaged_over_directions_N_per_m": 1.4, "outer_atoms_move_out_from_slab_middle_A": {"O": {"least": -0.23, "greatest": -0.09}}}, "ground_state": {"method": "r²SCAN+U", "program": "our DFT code", "energy_above_hull_meV_per_atom": 0, "magnetic_order_without_4f_moments": "none"}, "notes_on_the_results": {"notes": ["The band edges in HSE06 rest on its gap for the crystal, of 3.03 eV. If this gap lies between the filled and the empty d levels of Co, HSE06 may overstate it, since in pyrite it sets such levels over 1 eV farther apart than GW does (Zhang and Jiang, 2021, Front. Chem. 9, 747972)."]}, "run_times": {"this_property": ["The learned potential PET-OMat, first guess at the structure, which DFT may not use (20 atoms): 10 s on 4 vCPUs (AMD EPYC).", "The learned potential PET-OMat, screening and relaxations of candidate slabs, 3 runs (at most 128 atoms): from 1.9 min (1 face) to 7.1 min (12 faces) on 16 vCPUs, summing to 11 min.", "Our DFT code, r²SCAN+U relaxation in a fixed cell, 6 runs (cell with vacuum): from 35 s to 1.9 min (both of those: 60 atoms, 12 k-points, 5 steps) on 16 vCPUs, summing to 6.7 min.", "Our DFT code, r²SCAN+U single point, 12 runs: from 19 s (80 atoms, 6 k-points, cell with vacuum) to 11 min (120 atoms, 66 k-points, cell with vacuum) on 16 vCPUs, summing to 23 min.", "Our DFT code, r²SCAN+U single point, 7 runs: from 8 s (20 atoms, 60 k-points) to 60 s (40 atoms, 9 k-points, cell with vacuum) on 4 vCPUs, summing to 3.1 min.", "Our DFT code, r²SCAN+U single point with band energies, 3 runs (cell with vacuum): from 84 s (60 atoms, 16 k-points, bands at 28 k-points) to 3.5 min (120 atoms, 6 k-points, bands at 17 k-points) on 16 vCPUs (Intel Xeon), summing to 6.5 min.", "Our DFT code, r²SCAN+U single point with band energies, 2 runs (20 atoms, bands at 1 k-point): 10 s (54 k-points) and 10 s (32 k-points) on 4 vCPUs (AMD EPYC).", "Our DFT code, HSE06 single point with band energies (20 atoms, 54 k-points, bands at 4 k-points): 3.6 min on 16 vCPUs (Intel Xeon).", "Our DFT code, HSE06 single point (80 atoms, 4 k-points, cell with vacuum): 28 min on 32 vCPUs (AMD EPYC).", "Our DFT code, HSE06 single point, 2 runs (40 atoms, cell with vacuum): 6.6 min (6 k-points) and 8.3 min (9 k-points) on 16 vCPUs (AMD EPYC).", "Together these used 33 vCPU-hours.", "These runs were for 5 cuts of its faces together."]}}